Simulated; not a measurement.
{"formula": "ZnCr2S4", "space_group": "Fd-3m", "property": "the electronic and static permittivities, Born charges and optical vibrations at Γ", "method": {"name": "the dielectric response, starting from the crystal as relaxed in PBE0", "program": "our DFT code", "run_in": "PBE0", "as_run": ["Our DFT code calculated the response to a field and the vibrations at Γ by perturbation theory in PBE0, for the relaxed crystal, in its magnetic order. The force constants come from a coarser k-mesh than usual, on which soft polar vibrations come out too soft."], "by_quantity": ["birefringence: PBE0, of the electrons alone, at long wavelengths; in size", "refractive index: PBE0, of the electrons alone, at long wavelengths"], "in_general": "Perturbation theory gives the electronic permittivity and, except in most magnets, the Born charges. Where it can't take the ground state's functional, another stands in. Harmonic vibrations give the ions' part. Against measurements, r²SCAN's electronic permittivity was typically 5% off (HSE06's 2%), at worst 31% high or 66% low, and the top frequency 3%. Across 120 crystals, r²SCAN's static permittivity was typically 4% off below 20, and 21% above. Our DFT code gives the electrons' response and force constants. A repeat uses VASP. Our own scripts take slopes where runs give only forces or Berry phases, impose symmetry and sum rules, find the modes, and apply Gonze and Lee's formulas."}, "notes": ["Our DFT code calculated the response to a field and the vibrations at Γ by perturbation theory in PBE0, for the relaxed crystal, in its magnetic order. The force constants come from a coarser k-mesh than usual, on which soft polar vibrations come out too soft."], "structure": {"origin_choice": 2, "cell": {"a": 10.009}, "sites": [["Zn", "8a", 0.125, 0.125, 0.125], ["Cr", "16d", 0.5, 0.5, 0.5], ["S", "32e", 0.2601, 0.2601, 0.2601]], "relaxed_in": "PBE0", "starting_structure": "a measured one from the Crystallography Open Database"}, "values": {"electronic_permittivity": 7.28, "static_permittivity": 10.0, "refractive_index": 2.698, "birefringence": 0, "lowest_optical_vibration_at_Γ_in_cm⁻¹": 130, "highest_vibration_at_Γ_without_the_longitudinal_shift_in_cm⁻¹": 391, "highest_vibration_at_Γ_with_the_longitudinal_shift_in_cm⁻¹": 408}, "notes_on_the_results": {"notes": ["Electronic permittivity ε∞, with the ions held: 7.28. Well below the gap and above the vibrations, the mean gives a refractive index of 2.698.", "Born charges in e, as means over directions: Zn +2.29, Cr +2.28 (principal values +1.67, +1.67 and +3.49), S −1.71.", "Static permittivity, with the ions free and the cell held: 9.98. Of the 2.70 that the ions add to the mean, 1.44 comes from the vibration at 340 cm⁻¹ (kinetic energy 53% Cr and 46% S), 0.52 from that at 130 cm⁻¹ (54% Zn, 23% Cr and 23% S) and 0.50 from that at 384 cm⁻¹ (57% S and 42% Cr). The polar vibrations' mean frequency, weighted by what each adds and taken over inverse squares, is 231 cm⁻¹.", "Optical vibrations at Γ, without the longitudinal shift, in cm⁻¹: 130* (×3), 134 (×3), 141 (×3), 215 (×2), 251 (×3), 256* (×3), 265 (×2), 295 (×3), 315 (×2), 315, 317 (×3), 340* (×3), 347 (×3), 384* (×3), 384, 391. Those marked * are infrared-active. The lowest one's kinetic energy is 54% Zn, 23% Cr and 23% S, and the highest one's 100% S. With the field that a long polar wave brings, the highest frequency in any direction is 408 cm⁻¹, and that vibration's kinetic energy is 57% S and 39% Cr."]}, "run_times": {"this_calculation": ["Our DFT code, PBE0 DFPT Γ-point phonons with their ground state (14 atoms, 16 k-points, spin-polarised): 5.8 min on 32 vCPUs (AMD EPYC).", "Our DFT code, PBE0 single point (14 atoms, 3×3×3 k-mesh, spin-polarised): 32 s on 16 vCPUs (Intel Xeon).", "Our DFT code, PBE0 DFPT permittivity and Born charges with their ground state, 2 runs (14 atoms, spin-polarised): 2.2 min (3×3×3 k-mesh) and 5.0 min (5×5×5 k-mesh) on 32 vCPUs (AMD EPYC).", "Together these used 7.1 vCPU-hours."]}}